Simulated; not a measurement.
{"formula": "Ca4SiN4", "space_group": "P2_1/c", "property": "point defect", "of": {"defect": "Si on N's site", "site": ["N", "4e", 0.3984, 0.5306, 0.6047]}, "method": {"name": "r²SCAN supercell at one k-point, searched from several starting structures in PBEsol, relaxed in VASP, given its energies by single points in our DFT code, corrected for its size, and set against HSE06's band edges", "program": "VASP 6.6.1 for the supercells' structures, with our DFT code for their energies, our DFT code for the band edges and the permittivity, our DFT code for the search for higher spins, and pydefect 0.10.1 for the correction", "known_error": "This sort of defect wasn't checked systematically, but donors' levels deeper than 0.1 eV were 0.4 eV from measured ones on average, and anion vacancies' 0.6 eV; formation energies were 0.5 eV off for Schottky and Frenkel pairs, nearly all in halides, and a like calculation of neutral oxygen vacancies was 0.8 eV off. All those tests but the oxygen vacancies' had VASP's energies for the supercells, and not our DFT code's. For those energies the cells weren't relaxed again in our DFT code, which would usually change the energies only slightly. A capture's relaxation and emission peak are more sensitive to that."}, "notes": ["N₂ is taken as no richer than at 1000 K and 1 bar, and all else is at 0 K.", "The remaining notes are on the crystal's structure and ground state.", "The gap in r²SCAN is typically 20 to 30% too narrow, by our tests."], "caution": "The crystal's structure or ground state is in some doubt; see the notes after the results.", "values": {"host_band_gap_eV": 2.46, "stable_charges": null, "transition_levels": [{"charges": "+3/+2", "above_valence_band_eV": null, "below_conduction_band_eV": null}, {"charges": "+2/+1", "above_valence_band_eV": null, "below_conduction_band_eV": null}, {"charges": "+1/0", "above_valence_band_eV": null, "below_conduction_band_eV": null}, {"charges": "0/-1", "above_valence_band_eV": null, "below_conduction_band_eV": null}], "formation_energy_with_fermi_level_at_valence_band_top_eV": {"+3": null, "+2": null, "+1": null, "0": 3.17, "-1": 4.99}, "formation_energy_with_fermi_level_in_mid_gap_eV": null, "growth_for_these_energies": {"favours_the_defect": "most", "chemical_potentials_from_elements_at_0_K_eV": {"Si": -1.58, "N": -2.18}, "in_equilibrium_with": ["solid Ca₅Si₂N₆ from the Materials Project", "solid Ca₂N from the Materials Project"]}, "opposite_growth": {"chemical_potentials_from_elements_at_0_K_eV": {"Si": -3.39, "N": -1.03}, "in_equilibrium_with": ["N₂ gas at 1000 K and 1 bar", "solid Ca₇SiN₆ from the Materials Project"], "adds_to_formation_energy_eV": 2.96}, "unpaired_electrons": {"+3": null, "+2": null, "+1": null, "0": 1, "-1": 0}, "capture_of_a_carrier": {"charge_before": -1, "captures": "hole", "zero_phonon_line_eV": 1.82, "relaxation_energy_eV": 0.56, "mean_phonon_energy_meV": 52, "huang_rhys_factor": null, "classical_barrier_to_nonradiative_capture_eV": null, "emission_peak_if_radiative_eV": 1.26, "emission_width_at_300_K_eV": 0.46}}, "structure": {"cell": {"a": 9.138, "b": 5.958, "c": 10.952, "beta": 116.29}, "sites": [["Ca", "4e", 0.0459, 0.0805, 0.3787], ["Ca", "4e", 0.149, 0.0776, 0.154], ["Ca", "4e", 0.3548, 0.6514, 0.2317], ["Ca", "4e", 0.4194, 0.244, 0.4563], ["Si", "4e", 0.233, 0.6464, 0.4516], ["N", "4e", 0.0941, 0.7458, 0.5114], ["N", "4e", 0.1626, 0.0684, 0.8256], ["N", "4e", 0.3001, 0.621, 0.8885], ["N", "4e", 0.3984, 0.5306, 0.6047]], "relaxed_in": "r²SCAN", "starting_structure": "a measured one from the Crystallography Open Database"}, "ground_state": {"method": "r²SCAN", "program": "our DFT code", "energy_above_hull_meV_per_atom": 0, "magnetic_order": "none"}, "notes_on_the_results": {"notes": ["Charges from +3 to −1 were calculated, in a supercell of 72 atoms whose images lie 10.9 Å apart. There, at one mean-value k-point, away from Γ, VASP relaxed 16 defect structures with PBEsol, and then, with r²SCAN, the best at each charge that the defect held. A relaxation stops, often at its first step in the second functional, once it is predicted to gain under 4 meV more in the first or 8 meV in the second, and that gain is counted. One that runs out of steps may have up to 50 meV left. The size correction (after Kumagai and Oba) uses a static permittivity of 13.2 to 17.7 by axis. Of three sites it is on the one that is lowest at a charge of −1, by 1.33 and 2.04 eV in PBEsol. Its other charges were started only there, and on another site its levels may differ. Of the four sites that N has, only three were calculated.", "Aligned by the mean electrostatic potential, HSE06's valence-band top lies 0.52 eV below r²SCAN's, and its conduction-band bottom 0.11 eV above r²SCAN's, whose gap is 1.84 eV with the supercell's settings. Unless it is said below, a deep level stays put while those edges move, so its depth changes by that edge's shift.", "The formation energies and levels are from single points in our DFT code with r²SCAN, at the same k-point, on the structures that VASP relaxed: the perfect cell's and the defect's at charges of +3, +2, +1, 0 and −1. The elements' energies are our DFT code's too, as the chemical potentials are. The structures, the spins, the orbitals that decide which states count and the relaxation that follows a capture are VASP's. So are r²SCAN's own gap and band edges above, and the energy by which the perfect crystal traps a carrier, which therefore compares only roughly with the energies here.", "At a charge of −1, it has 1 Si at 2.40 Å and 7 Ca at 2.59 to 3.42 Å, where N had 1 Si at 1.82 Å and 5 Ca at 2.42 to 2.64 Å, and lies 0.7 Å off the site. At a charge of 0, with one unpaired electron and 45% of the atoms' spin on one Si, it has 1 Si at 2.42 Å and 6 Ca at 2.64 to 3.24 Å, where N had 1 Si at 1.82 Å and 5 Ca at 2.42 to 2.64 Å, and lies 0.7 Å off the site. At a charge of +1, it has 1 N at 2.07 Å, 1 Si at 2.28 Å and 1 Ca at 2.72 Å, where N had 1 Si at 1.82 Å and 5 Ca at 2.42 to 2.64 Å (of which 4 Ca are now 2.73 to 3.05 Å away), and lies 0.5 Å off the site. At a charge of +2, with one unpaired electron and 35% of the atoms' spin on one Si, it has 1 N at 1.91 Å, 1 Si at 2.29 Å and 1 Ca at 2.71 Å, where N had 1 Si at 1.82 Å and 5 Ca at 2.42 to 2.64 Å (of which 4 Ca are now 2.81 to 3.15 Å away), and lies 0.6 Å off the site, and one N atom has moved 0.8 Å towards the defect's site. At a charge of +3, with two unpaired electrons and 42% of the atoms' spin on one Si and one N, it has 1 N at 1.82 Å and 1 Ca at 2.71 Å, where N had 1 Si at 1.82 Å and 5 Ca at 2.42 to 2.64 Å (of which 4 Ca are now 2.82 to 3.15 Å away and 1 Si is now 2.38 Å away), and lies 0.6 Å off the site, and one N atom has moved 0.9 Å towards the defect's site.", "Where a closed shell's last filled and first empty orbitals lay close in energy and were at least partly localised, our DFT code relaxed it in r²SCAN both without spin and as a triplet. For the charge of +3, where they lay 0.34 eV apart, the triplet was then relaxed in VASP too, and there it lies 0.08 eV lower than the closed shell, and so takes its place. So the spin at +3 is unsure in r²SCAN. No state with opposed spins and no net moment was sought.", "At a charge of −1 the defect can capture a hole from the valence-band top, which frees 1.82 eV. The atoms then move, by 1.8 amu^½ Å in mass-weighted distance, and give 0.56 eV to phonons, so the emission peaks at 1.26 eV. Of that relaxation, 0.24 eV is the correction for the cell's size, mostly for the ions' polarisation beyond it. The motion and its forces are only those within the cell. By the forces that set off that motion, the phonons' mean energy is 52 meV. That makes the band 0.40 eV wide at half its height in the cold, and 0.46 eV at 300 K. The classical barrier to capture and the Huang–Rhys factor are too sensitive to the small forces that were left on the initial structure to be given. Any error in HSE06's gap passes into these energies. Stiff modes rule the phonons' mean energy, so a Huang–Rhys factor made from it would be a lower bound. The hole is taken from its band's edge, though by this method it first traps itself in this crystal, by 0.31 eV, which would lower the zero-phonon line by as much. In our tests in GaN, this method's emission peaks were 0.15 to 0.9 eV too low.", "This method gives each carrier all of its band edge's move from r²SCAN to HSE06, or none of it, though a carrier may really take a part. Carriers that several atoms near the defect share are given none, which may leave the calculated state too low at a charge of +3 and +2. So the energy at a charge of +3 turns on that, and isn't settled. That leaves the list of stable charges and the level (+3/+2) unsettled.", "A separate search, for the crystal's doping limits, found this defect lower at a charge of +6, +5, +4 and +3 (for a charged state, that is VASP's energy plus the two codes' difference in this study), though perhaps on another site. So a stable charge or a level may be missing or wrong here.", "The size correction reaches 1.6 eV, so the energy at a charge of +3 is less sure. By this method, the last hole at a charge of +3 is bound hardly more deeply, if at all, than one that traps itself in the perfect crystal, which gains 0.31 eV with its self-interaction avoided. So it may belong or pass to the host, and that charge may not be stable. Each charge's spin was chosen at a k-point that splits degenerate levels, and in PBEsol unless another came close there or a triplet was run as above, so a higher one may be the true one. Only the nearest neighbours are listed, so longer bonds may be left out. HSE06 often makes so wide a gap too narrow, by a few tenths of an eV or, in the widest, by over 2 eV, so levels may lie further from one edge or both than is given, and one just inside the true gap may be missed. The edges' error also passes into the formation energies of charged states, and of those with a shallow or localised carrier.", "With two or more holes, this defect may have a lower structure than the search found, since the atoms around it can then bond or move in more ways than were tried. So the values that this is likeliest to change aren't given, and the others are for the structures that were found.", "At some charges this defect may have a lower structure than the one that is described here, on this site or another. So the values that this is likeliest to change aren't given, and the others are for the structures that were found.", "The remaining notes are on the crystal's structure and ground state.", "Learned potentials relaxed some other structures of this formula and put them higher, and DFT didn't calculate them, so one may still be lower."]}, "run_times": {"this_property": ["Our DFT code, r²SCAN single point (36 atoms, 24 k-points): 13 s on 4 vCPUs (Intel Xeon 6975P-C).", "Our DFT code, HSE06 single point (36 atoms, 24 k-points): 2.1 min on 32 vCPUs (AMD EPYC).", "Our DFT code, r²SCAN single point with band energies (36 atoms, 50 k-points, bands at 4 k-points): 9 s on 16 vCPUs (AMD EPYC).", "Our DFT code, r²SCAN DFPT Γ-point phonons, permittivity and Born charges with their ground state (36 atoms, 36 k-points, further k-points of its own for the field's response): 1.9 min on 16 vCPUs (AMD EPYC).", "pydefect, finite-size charge corrections, 20 runs: 2 to 3 s each on 4 vCPUs, summing to 43 s.", "Our DFT code, r²SCAN relaxation of a supercell's atoms, to compare its spins, 2 runs (72 atoms, 1 k-point): 2.0 min (2 steps) and 6.8 min (spin-polarised, 4 steps) on 4 vCPUs (Intel Xeon).", "Our DFT code, r²SCAN single point, 6 runs (72 atoms, 1 k-point): from 37 s (spin-polarised, charged cell) to 97 s (spin-polarised) on 4 vCPUs (Intel Xeon), summing to 6.0 min.", "Its runs, timed or not, include those on the perfect crystal, and any on an element, but not those behind its hull of competing phases."]}}